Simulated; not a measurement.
{"material": "amorphous Hf₀.₈Ca₀.₂O₁.₈ on 4H-SiC", "family": "amorphous insulators on GaN and silicon carbide", "design": {"channel": "4H-SiC", "host": "Hf", "guest": "Ca", "share": 0.2, "nitrogen": 0}, "what": "band alignment of amorphous Hf₀.₈Ca₀.₂O₁.₈ on 4H-SiC(0001)", "method": "The line-up is the mean of 10 stacks in r²SCAN, and the insulator's edges are the median of 6 vibrating cells in dielectric-dependent PBE0. All were quenched with the learned potential PET-MAD. The channel's edges are HSE06's, with spin–orbit coupling. The code is our DFT code, but for the channel's lattice and spin–orbit shift and the permittivity, which are VASP's. The interfaces are abrupt, with no interlayer. A stack has a gap if r²SCAN gives it over 0.3 eV at its one k-point. The others are averaged in, and the barriers are unsound if they are the majority. The optical permittivity is from r²SCAN in VASP.", "check_against_measurements": {"summary": "Barriers for holes were compared with 18 photoemission values from three groups, mostly of simple oxides on GaN. A change of insulator within one group's values was 0.63 eV off, against 1.03 eV for predicting no change, but among the metal oxides alone it was hardly better than predicting no change. Barriers for electrons failed the same check (1.6 eV off, no better than no change), and oxynitrides, the interface's own dipole and the other properties are unchecked.", "properties": {"barrier for holes": {"bar": "missed, with an error in a change of 0.63 eV, where 0.5 was allowed and predicting no change gives 1.03", "least_change_taken_as_resolved": "0.65 eV"}}, "failed": {"barrier for electrons": "an error in a change of 1.63 eV, against a bar of 0.50 and 1.60 for predicting no change"}}, "known_limit": "Against 12 measured cases on GaN and SiC, ten of this method's conduction edges were within about 0.8 eV, as often high as low. MgO's was about 3 eV too low, and that of an oxide of Al and Ti 1.5 eV too high. So a change in the barrier for electrons between insulators was no better than predicting none.", "caveats": ["By our own rule, a cell is partly crystallised if its cations' strongest Bragg peak is over half a perfect crystal's. Glassy ones have 0.15 to 0.4 of it, and some lie between.", "The hybrid's gaps of these glasses can miss those of real films by about 2 eV either way. Silica's is 9.9 eV against a measured 8.9 (Afanas'ev and Stesmans, 2000), and MgO's barriers on GaN are 2.3 eV for holes and 0.1 for electrons, against a measured 1.2 and 2.8 (Supardan and colleagues, 2019)."], "against_photoemission": "This very pair wasn't compared. In the check's HfO₂ on 4H-SiC, the insulator's conduction edge over the channel's valence edge is 0.23 eV above one group's measured value, and the barrier for holes is 0.57 eV above one group's measured value. This design may miss by another amount.", "percent_of_stacks_with_a_gap": 100.0, "channel_gap_ev": 3.137, "values": {"electron_barrier_ev": 0.711, "hole_barrier_ev": 2.389, "insulator_gap_ev": 6.237, "density_g_cm3": 7.705, "optical_permittivity": 3.815}, "standard_errors_of_sampling": {"electron_barrier_ev": 0.07, "hole_barrier_ev": 0.07, "insulator_gap_ev": 0.058, "density_g_cm3": 0.148, "optical_permittivity": 0.072}, "partly_crystallised_but_counted_with_the_rest": {"stacks": "3 of 10", "cells_of_the_glass": "0 of 6"}, "definitions": "The barrier for holes is the channel's valence edge less the insulator's, and that for electrons is the insulator's conduction edge less the channel's. By our own rule, the glass's valence edge passes over one filled level for every 20 anions, which in oxides usually puts it 0.2 to 0.7 eV under the highest, and with nitrogen can put it further. Its conduction edge passes over up to as many empty levels that are spread over fewer than ten atoms.", "run_times": ["r²SCAN and HSE06 on the channel's crystal in our DFT code (8 atoms): 8 s on 16 vCPUs (Intel Xeon).", "melt, quench and vibrations of the glass with PET-MAD, 6 runs (98 atoms): 2,226 to 2,984 s each on 4 vCPUs (AMD EPYC).", "r²SCAN relaxation of the glass in our DFT code, 6 runs (98 atoms): 132 to 1,008 s each on 16 vCPUs (AMD EPYC, Intel Xeon).", "levels of the glass in our DFT code, once with HSE06 and twice with dielectric-dependent PBE0, 6 runs (98 atoms): 414 to 530 s each on 16 vCPUs (AMD EPYC).", "melt and quench of the insulator on the channel with PET-MAD, 10 runs (278 atoms): 1,299 to 1,849 s each on 16 vCPUs (AMD EPYC).", "r²SCAN relaxation of the stack in our DFT code, 10 runs (374 atoms): 225 to 592 s each on 16 vCPUs (AMD EPYC, Intel Xeon)."]}